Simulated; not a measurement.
{"formula": "Mn2TaO5", "space_group": "Cmcm", "property": "Bader charges", "method": {"name": "r²SCAN+U (U = 1.7 eV on Mn), with Bader's analysis of the density", "program": "our DFT code", "known_error": "In our tests on over 100 crystals, our DFT code's and VASP's mean charges of an element differed by 0.01 e in the median, and by about 0.3 e at most, in perchlorates, where our DFT code's match a calculation with all the electrons."}, "notes": ["Sites are numbered by element in the order of the structure's list, and are given only where an element's atoms differ by 0.05 e or more.", "A Bader charge is not an oxidation state: in a salt it's usually smaller, and in an alloy it also counts how the atoms share the space.", "Our own script averages the atoms' charges, and gives any maximum of the density on a bond between two like atoms of a non-metal or metalloid to those atoms.", "Electrons between the atoms, as in an electride, count as an atom's unless the density has a maximum there.", "The values leave out spin–orbit coupling.", "The remaining notes are on the crystal's structure and ground state.", "r²SCAN+U can choose the wrong magnetic order, or give one to a crystal that really has none."], "caution": "The crystal's structure or ground state is in some doubt; see the notes after the results.", "values": {"mean_charges_e": {"Mn": 1.7, "Ta": 3.01, "O": -1.28}, "charges_of_unlike_sites_e": {"O1": -1.31, "O2": -1.24, "O3": -1.31}, "mean_basin_volumes_Å3": {"Mn": 9.5, "Ta": 9.5, "O": 14.7}}, "structure": {"cell": {"a": 3.813, "b": 10.196, "c": 10.484}, "sites": [["Mn", "8f", 0, 0.1443, 0.0547], ["Ta", "4c", 0, 0.8346, 0.25], ["O", "4c", 0, 0.2838, 0.25], ["O", "8f", 0, 0.0349, 0.623], ["O", "8f", 0, 0.292, 0.5842]], "relaxed_in": "r²SCAN+U (U = 1.7 eV on Mn)", "starting_structure": "a calculated one from the Alexandria database"}, "ground_state": {"method": "r²SCAN+U", "program": "our DFT code", "energy_above_hull_meV_per_atom": 88, "magnetic_order": "ferromagnetic", "kind_of_order_is_decided_in_this_method": false}, "notes_on_the_results": {"notes": ["The remaining notes are on the crystal's structure and ground state.", "The crystal comes out as a metal with its U, which suits insulators: a U favours moments, and an order of charges or orbitals that would open a gap can be missed."]}, "run_times": {"this_property": ["Our DFT code, r²SCAN+U single point with Bader charges (16 atoms, 480 k-points, spin-polarised): 46 s on 16 vCPUs (AMD EPYC)."]}}